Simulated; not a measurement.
{"material": "I4/mmm NbPd₃(112) on Fm-3m YH₂(111)", "family": "joints between two conductors", "design": {"substrate": "YH2", "film": "NbPd3", "fit": 1}, "method": "One abrupt interface between two stoichiometric slabs in vacuum, at 0 K, with the film strained to the substrate. Indices are on the axes of each space group's standard setting. Each crystal was relaxed beforehand in r²SCAN+rVV10 in VASP. The learned potential PET-MAD ranked its faces and endings, and with D3 chose the arrangement, and but for magnetic metals and some other magnets set the film's thinning and inner displacements and each slab's far face, which DFT holds as they are. r²SCAN+rVV10 in our DFT code (PAW, 480 eV, dipole correction) relaxed up to 6 Å on each side of the interface, and the same atoms of each slab alone, for up to three pairs of endings. The values are those of the pair with the highest work of separation less the cost of its two cuts, which is the potential's less what the bare slabs gain in DFT.", "check_against_measurements": {"summary": "The works were compared with published values for 30 pairs. The 6 pairs of solid elements, whose values rest on estimated surface energies, were 0.27 J/m² off (root mean square), but the 24 of a metal on a carbide, nitride or boride, mostly measured as liquid drops and then raised by 28% (the median by which the solid metals' calculated surface energies exceed their liquids' measured surface tensions), were 1.3 J/m² too high on average, and their differences hardly beat predicting none (1.15 against 1.26 J/m²). The work functions of 41 faces, nearly all of elements, were 0.31 eV off, and 0.11 eV too low on average. Works between other compounds, and the distance, are unchecked. About a fifth of the library was added after this comparison: most of its magnets, ordered alloys and semimetals, every crystal of over 24 atoms, and those with Pr, Nd or a noble gas.", "properties": {"work of separation": {"bar": "missed, with an error in a change of 1.18 J/m², against a bar of 0.45 and 1.44 for predicting no change", "least_change_taken_as_resolved": "1.45 J/m²"}, "contact potential": {"bar": "missed, with an error in a change of 0.41 eV, against a bar of 0.30 and 0.82 for predicting no change", "least_change_taken_as_resolved": "0.45 eV"}}}, "warnings": ["Nothing tests how far the two crystals would react in time, or whether this interface could be grown. Other faces, endings or oxygen contents can give very different values."], "caution": "Some of these results are doubtful; see the notes after them.", "substrate": {"formula": "YH2", "space_group": "Fm-3m", "lattice_lengths_A": [5.192, 5.192, 5.192], "face": "(111)", "cells_in_the_ending": 1, "outer_planes_before_relaxing": "H, Y at 0.7 Å, H at 1.5 Å, H at 3.0 Å", "on_the_relaxed_bare_face": "each element's outermost atom lies at a depth of 0.0 Å for H and 0.9 Å for Y", "bare_work_function_eV": 2.92}, "film": {"formula": "NbPd3", "space_group": "I4/mmm", "lattice_lengths_A": [3.896, 3.896, 7.995], "face": "(112)", "cells_in_the_ending": 1, "outer_planes_before_relaxing": "NbPd₃, NbPd₃ at 2.3 Å", "on_the_relaxed_bare_face": "each element's outermost atom lies at a depth of 0.0 Å for Pd and 0.2 Å for Nb", "note": "The lattice lengths are the unstrained crystal's, and the bare levels the strained film's.", "bare_work_function_eV": 4.94}, "fit": "4 cells of NbPd₃(112) on 9 of YH₂(111), with [20-1] along [10-1], in 105.0 Å² and 204 atoms; the film is strained by −0.1% and −1.8% in the plane and +0.9% along its normal", "values": {"work_of_separation_J_per_m2": 2.48, "shortest_distance_across_A": 1.9, "contact_potential_eV": 2.03}, "standard_errors": {}, "definitions": {"work_of_separation_J_per_m2": "The energy to part the interface into two relaxed slabs, with the film still strained.", "shortest_distance_across_A": "The shortest distance between an atom of the substrate and one of the film.", "contact_potential_eV": "The film's work function less the substrate's, on the bare faces that join."}, "search": ["the learned potential PET-MAD, with D3's dispersion, relaxed 32 placings, and has a work of separation of 2.67 J/m² for this one", "YH₂ ends, before relaxing and in one cell of its face, in H, Y at 0.7 Å, H at 1.5 Å, H at 3.0 Å", "NbPd₃ ends, before relaxing and in one cell of its face, in NbPd₃, NbPd₃ at 2.3 Å"], "other_endings": [], "bonding": "shortest distance across 1.90 Å (Pd–H, the film's atom first); contacts within 1.17 times their covalent radii and 0.7 Å of both atoms' shortest: Pd–H 1.0 per nm² at 1.90 Å, Nb–H 3.8 per nm² at 1.96–2.02 Å, Pd–Y 16.2 per nm² at 2.75–3.52 Å", "structure": {"cell_A": [[11.013, 0.0, 0.0], [-5.507, 9.538, 0.0], [0.0, 0.0, 38.4]], "symbols": "H Y H H Y H H Y H H Y H H Y H H Y H H Y H H Y H H Y H H Y H H Y H H Y H H Y H H Y H H Y H H Y H H Y H H Y H H Y H H Y H H Y H H Y H H Y H H Y H H Y H H Y H H Y H H Y H H Y H H Y H H Y H H Y H H Y H H Y H H Y H H Y H Nb Pd Pd Pd Nb Pd Pd Pd Nb Pd Pd Pd Nb Pd Pd Pd Nb Pd Pd Pd Nb Pd Pd Pd Nb Pd Pd Pd Nb Pd Pd Pd Nb Pd Pd Pd Nb Pd Pd Pd Nb Pd Pd Pd Nb Pd Pd Pd Nb Pd Pd Pd Nb Pd Pd Pd Nb Pd Pd Pd Nb Pd Pd Pd Nb Pd Pd Pd Nb Pd Pd Pd Nb Pd Pd Pd Nb Pd Pd Pd Nb Pd Pd Pd Nb Pd Pd Pd Nb Pd Pd Pd Nb Pd Pd Pd", "substrate_atoms": 108, "positions_from_the_learned_potential_A": [[-0.01, 2.12, 7.22], [5.5, 9.53, 8.15], [1.82, 1.06, 8.83], [5.5, 9.54, 10.35], [1.83, 1.06, 11.12], [-0.01, 2.12, 11.86], [1.82, 1.06, 13.39], [-0.02, 2.11, 14.12], [0.01, 0.0, 14.9], [-0.03, 2.03, 16.38], [5.5, 9.51, 17.2], [1.87, 1.4, 18.06], [-1.84, 5.3, 7.22], [9.17, 3.17, 8.15], [-0.01, 4.24, 8.83], [9.17, 3.18, 10.35], [-0.01, 4.24, 11.12], [-1.84, 5.3, 11.86], [-0.0, 4.24, 13.38], [-1.85, 5.3, 14.12], [9.17, 3.18, 14.9], [-1.95, 5.32, 16.37], [-1.84, 3.19, 17.22], [-0.06, 4.21, 16.39], [-3.68, 8.48, 7.22], [7.33, 6.35, 8.15], [-1.85, 7.41, 8.83], [7.33, 6.36, 10.35], [-1.84, 7.42, 11.12], [-3.68, 8.48, 11.86], [-1.85, 7.42, 13.38], [-3.66, 8.49, 14.14], [-3.66, 6.38, 14.88], [-3.54, 8.59, 16.46], [7.32, 6.4, 17.18], [-1.57, 7.37, 18.02], [3.66, 2.12, 7.22], [-1.84, 9.53, 8.15], [5.49, 1.06, 8.83], [-1.84, 9.54, 10.35], [5.5, 1.06, 11.12], [3.66, 2.12, 11.86], [5.5, 1.07, 13.38], [3.65, 2.1, 14.09], [3.67, 0.01, 14.9], [3.53, 2.08, 16.33], [3.78, 0.07, 17.26], [5.5, 1.07, 16.38], [1.83, 5.3, 7.22], [1.83, 3.17, 8.15], [3.66, 4.24, 8.83], [1.83, 3.18, 10.35], [3.66, 4.24, 11.12], [1.83, 5.3, 11.86], [3.68, 4.24, 13.37], [1.85, 5.32, 14.05], [1.82, 3.2, 14.81], [1.88, 5.41, 16.26], [1.83, 3.32, 17.02], [3.69, 4.26, 16.25], [-0.01, 8.48, 7.22], [-0.01, 6.35, 8.15], [1.82, 7.41, 8.83], [-0.01, 6.36, 10.35], [1.83, 7.42, 11.12], [-0.01, 8.48, 11.86], [1.83, 7.43, 13.37], [-0.02, 8.47, 14.09], [-0.0, 6.35, 14.81], [-0.04, 8.39, 16.32], [0.05, 6.29, 17.05], [1.86, 7.4, 17.58], [7.33, 2.12, 7.22], [1.83, 9.53, 8.15], [9.16, 1.06, 8.83], [1.83, 9.54, 10.35], [9.17, 1.06, 11.12], [7.33, 2.12, 11.86], [9.18, 1.07, 13.38], [7.36, 2.12, 14.1], [1.82, 9.53, 14.83], [7.41, 2.19, 16.36], [1.78, 9.52, 17.06], [9.09, 0.7, 18.02], [5.5, 5.3, 7.22], [5.5, 3.17, 8.15], [7.33, 4.24, 8.83], [5.5, 3.18, 10.35], [7.33, 4.24, 11.12], [5.5, 5.3, 11.86], [7.34, 4.24, 13.38], [5.52, 5.3, 14.09], [5.5, 3.17, 14.81], [5.63, 5.26, 16.3], [5.44, 3.17, 17.04], [6.95, 4.39, 18.04], [3.66, 8.48, 7.22], [3.66, 6.35, 8.15], [5.49, 7.41, 8.83], [3.66, 6.36, 10.35], [5.5, 7.42, 11.12], [3.66, 8.48, 11.86], [5.52, 7.43, 13.39], [3.67, 8.5, 14.1], [3.69, 6.39, 14.84], [3.62, 8.53, 16.32], [3.72, 6.34, 17.11], [5.55, 7.46, 16.46], [5.83, 1.36, 30.94], [1.73, 8.52, 31.18], [3.13, 1.39, 31.11], [-1.0, 8.54, 31.11], [3.15, 2.98, 28.92], [4.5, 0.58, 28.84], [7.27, 0.59, 28.82], [5.89, 2.98, 28.82], [7.31, 2.2, 26.56], [5.93, 4.59, 26.56], [4.55, 2.2, 26.56], [0.42, 9.36, 26.56], [4.62, 3.83, 24.31], [5.99, 1.45, 24.29], [-0.87, 8.6, 24.3], [3.25, 1.45, 24.31], [4.66, 0.68, 22.03], [3.3, 3.08, 21.99], [6.03, 3.04, 21.99], [7.39, 0.68, 22.01], [6.1, 4.66, 19.8], [7.45, 2.27, 19.61], [0.52, 9.42, 19.66], [4.66, 2.24, 19.64], [-3.8, 8.51, 30.94], [-2.4, 6.14, 31.18], [4.5, 8.54, 31.11], [5.88, 6.15, 31.11], [10.04, 0.6, 28.92], [5.88, 7.74, 28.84], [-2.37, 7.74, 28.82], [1.76, 0.6, 28.82], [-2.33, 9.36, 26.56], [1.8, 2.2, 26.56], [-5.08, 9.35, 26.56], [-3.71, 6.97, 26.56], [0.48, 1.47, 24.35], [-3.65, 8.59, 24.33], [5.99, 6.2, 24.28], [4.61, 8.59, 24.28], [6.01, 7.8, 22.04], [10.15, 0.7, 22.05], [1.89, 0.68, 22.14], [-2.23, 7.79, 22.14], [1.97, 2.21, 19.88], [-2.22, 9.41, 19.95], [-3.58, 7.07, 19.87], [-4.93, 9.41, 19.9], [-1.05, 3.74, 30.94], [0.35, 1.37, 31.18], [7.26, 3.77, 31.11], [8.64, 1.38, 31.11], [7.28, 5.37, 28.92], [8.63, 2.97, 28.84], [0.39, 2.97, 28.82], [-0.99, 5.36, 28.82], [0.42, 4.59, 26.56], [-0.95, 6.97, 26.56], [-2.33, 4.58, 26.56], [-0.95, 2.2, 26.56], [-2.26, 6.2, 24.34], [-0.9, 3.82, 24.28], [8.74, 1.44, 24.29], [7.37, 3.82, 24.28], [8.77, 3.04, 21.92], [7.43, 5.42, 22.02], [-0.83, 5.42, 22.0], [0.53, 3.08, 22.01], [-0.88, 7.1, 19.88], [0.59, 4.65, 19.53], [-0.73, 2.26, 19.69], [-2.16, 4.73, 19.66], [3.08, 6.13, 30.94], [4.48, 3.75, 31.18], [0.37, 6.15, 31.11], [1.75, 3.77, 31.11], [0.4, 7.75, 28.92], [1.75, 5.35, 28.84], [4.52, 5.36, 28.82], [3.14, 7.75, 28.82], [4.55, 6.97, 26.56], [3.18, 9.35, 26.56], [1.8, 6.97, 26.56], [3.18, 4.59, 26.56], [1.87, 8.59, 24.31], [3.23, 6.21, 24.26], [1.87, 3.83, 24.27], [0.49, 6.21, 24.26], [1.89, 5.44, 21.8], [0.56, 7.83, 21.97], [3.27, 7.81, 21.96], [4.64, 5.44, 21.97], [3.34, 9.51, 19.84], [4.72, 7.07, 19.64], [3.36, 4.6, 19.51], [1.92, 7.08, 19.52]], "relaxed_positions_A": [[-0.01, 2.12, 7.22], [5.5, 9.53, 8.15], [1.82, 1.06, 8.83], [5.5, 9.54, 10.35], [1.83, 1.06, 11.12], [-0.01, 2.12, 11.86], [1.81, 1.05, 13.37], [-0.03, 2.09, 14.11], [0.0, -0.02, 14.9], [-0.04, 2.02, 16.38], [5.48, 9.5, 17.18], [1.86, 1.37, 18.03], [-1.84, 5.3, 7.22], [9.17, 3.17, 8.15], [-0.01, 4.24, 8.83], [9.17, 3.18, 10.35], [-0.01, 4.24, 11.12], [-1.84, 5.3, 11.86], [-0.02, 4.23, 13.39], [-1.88, 5.3, 14.1], [9.17, 3.18, 14.91], [-1.97, 5.3, 16.36], [-1.86, 3.17, 17.26], [-0.07, 4.2, 16.45], [-3.68, 8.48, 7.22], [7.33, 6.35, 8.15], [-1.85, 7.41, 8.83], [7.33, 6.36, 10.35], [-1.84, 7.42, 11.12], [-3.68, 8.48, 11.86], [-1.86, 7.41, 13.37], [-3.64, 8.5, 14.12], [-3.68, 6.38, 14.88], [-3.54, 8.58, 16.45], [7.31, 6.38, 17.16], [-1.6, 7.36, 18.0], [3.66, 2.12, 7.22], [-1.84, 9.53, 8.15], [5.49, 1.06, 8.83], [-1.84, 9.54, 10.35], [5.5, 1.06, 11.12], [3.66, 2.12, 11.86], [5.49, 1.06, 13.38], [3.63, 2.1, 14.05], [3.68, 0.0, 14.91], [3.52, 2.06, 16.32], [3.76, 0.06, 17.26], [5.49, 1.06, 16.38], [1.83, 5.3, 7.22], [1.83, 3.17, 8.15], [3.66, 4.24, 8.83], [1.83, 3.18, 10.35], [3.66, 4.24, 11.12], [1.83, 5.3, 11.86], [3.67, 4.23, 13.36], [1.84, 5.33, 14.03], [1.8, 3.2, 14.82], [1.86, 5.41, 16.26], [1.83, 3.3, 17.02], [3.67, 4.26, 16.27], [-0.01, 8.48, 7.22], [-0.01, 6.35, 8.15], [1.82, 7.41, 8.83], [-0.01, 6.36, 10.35], [1.83, 7.42, 11.12], [-0.01, 8.48, 11.86], [1.82, 7.43, 13.35], [-0.03, 8.45, 14.07], [-0.01, 6.33, 14.82], [-0.05, 8.37, 16.32], [0.04, 6.3, 17.04], [1.87, 7.37, 17.63], [7.33, 2.12, 7.22], [1.83, 9.53, 8.15], [9.16, 1.06, 8.83], [1.83, 9.54, 10.35], [9.17, 1.06, 11.12], [7.33, 2.12, 11.86], [9.17, 1.06, 13.37], [7.36, 2.13, 14.09], [1.8, 9.53, 14.83], [7.4, 2.18, 16.37], [1.77, 9.5, 17.05], [9.08, 0.61, 18.0], [5.5, 5.3, 7.22], [5.5, 3.17, 8.15], [7.33, 4.24, 8.83], [5.5, 3.18, 10.35], [7.33, 4.24, 11.12], [5.5, 5.3, 11.86], [7.33, 4.23, 13.37], [5.52, 5.29, 14.05], [5.48, 3.15, 14.81], [5.61, 5.25, 16.28], [5.42, 3.17, 17.04], [6.86, 4.42, 18.01], [3.66, 8.48, 7.22], [3.66, 6.35, 8.15], [5.49, 7.41, 8.83], [3.66, 6.36, 10.35], [5.5, 7.42, 11.12], [3.66, 8.48, 11.86], [5.51, 7.43, 13.39], [3.64, 8.49, 14.07], [3.69, 6.37, 14.85], [3.6, 8.51, 16.3], [3.71, 6.32, 17.11], [5.53, 7.44, 16.47], [5.88, 1.38, 30.96], [1.77, 8.54, 31.2], [3.17, 1.41, 31.13], [-0.95, 8.56, 31.13], [3.2, 3.01, 28.94], [4.55, 0.61, 28.86], [7.32, 0.61, 28.84], [5.94, 3.0, 28.84], [7.35, 2.23, 26.58], [5.98, 4.61, 26.58], [4.6, 2.22, 26.58], [0.47, 9.38, 26.58], [4.63, 3.85, 24.32], [6.02, 1.46, 24.33], [-0.85, 8.61, 24.32], [3.28, 1.47, 24.32], [4.69, 0.69, 22.03], [3.32, 3.09, 22.0], [6.04, 3.05, 22.02], [7.41, 0.68, 22.04], [6.14, 4.63, 19.82], [7.46, 2.28, 19.66], [0.52, 9.43, 19.64], [4.66, 2.24, 19.63], [-3.75, 8.53, 30.96], [-2.36, 6.16, 31.2], [4.55, 8.56, 31.13], [5.93, 6.17, 31.13], [10.09, 0.62, 28.94], [5.92, 7.76, 28.86], [-2.32, 7.77, 28.84], [1.81, 0.62, 28.84], [-2.28, 9.38, 26.58], [1.85, 2.22, 26.58], [-5.03, 9.38, 26.58], [-3.66, 7.0, 26.58], [0.5, 1.47, 24.36], [-3.63, 8.61, 24.34], [6.0, 6.21, 24.3], [4.62, 8.6, 24.3], [6.02, 7.81, 22.04], [10.18, 0.7, 22.07], [1.9, 0.7, 22.14], [-2.21, 7.81, 22.14], [1.96, 2.21, 19.86], [-2.22, 9.41, 19.96], [-3.58, 7.06, 19.85], [-4.94, 9.41, 19.88], [-1.0, 3.76, 30.96], [0.4, 1.39, 31.2], [7.3, 3.79, 31.13], [8.68, 1.4, 31.13], [7.33, 5.39, 28.94], [8.68, 2.99, 28.86], [0.43, 3.0, 28.84], [-0.95, 5.39, 28.84], [0.47, 4.61, 26.58], [-0.91, 6.99, 26.58], [-2.28, 4.61, 26.58], [-0.91, 2.23, 26.58], [-2.24, 6.21, 24.35], [-0.87, 3.84, 24.31], [8.77, 1.46, 24.31], [7.39, 3.84, 24.3], [8.78, 3.06, 21.96], [7.44, 5.44, 22.05], [-0.81, 5.44, 22.02], [0.55, 3.09, 22.04], [-0.9, 7.09, 19.87], [0.59, 4.66, 19.58], [-0.75, 2.28, 19.72], [-2.15, 4.71, 19.7], [3.13, 6.15, 30.96], [4.53, 3.77, 31.2], [0.42, 6.18, 31.13], [1.8, 3.79, 31.13], [0.45, 7.78, 28.94], [1.79, 5.37, 28.86], [4.56, 5.38, 28.84], [3.18, 7.77, 28.84], [4.6, 6.99, 26.58], [3.22, 9.38, 26.58], [1.85, 6.99, 26.58], [3.22, 4.61, 26.58], [1.89, 8.6, 24.31], [3.25, 6.22, 24.28], [1.89, 3.85, 24.28], [0.52, 6.22, 24.28], [1.92, 5.45, 21.81], [0.57, 7.84, 21.97], [3.29, 7.82, 21.96], [4.66, 5.45, 21.97], [3.34, 9.53, 19.84], [4.74, 7.06, 19.64], [3.36, 4.6, 19.51], [1.92, 7.07, 19.51]], "largest_force_eV_per_A": 0.018}, "notes_on_the_results": {"warnings": ["The joined cell has rearranged, moving an atom of H in YH₂ by 1.6 Å, and another search could end elsewhere."]}, "run_times": ["structure search with the learned potential PET-MAD and D3 (204 atoms): 370 s on 16 vCPUs (AMD EPYC).", "r²SCAN+rVV10 relaxation of a slab in our DFT code, 3 runs (96 to 204 atoms): 61 to 388 s each on 16 vCPUs (Intel Xeon).", "r²SCAN+rVV10 single point of a slab in our DFT code (204 atoms): 291 s on 60 vCPUs (Intel Xeon).", "r²SCAN+rVV10 single point of a slab in our DFT code, 2 runs (96 to 108 atoms): 95 to 552 s each on 16 vCPUs (Intel Xeon)."]}